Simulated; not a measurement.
{"formula": "MgAg6Ga2", "space_group": "C2/m", "property": "plasma frequency and Fermi velocity", "method": {"name": "r²SCAN", "program": "The DFT code and BoltzTraP2 26.3.1", "known_error": "In our tests on 28 metals, its plasma frequencies missed the measured ones by 13% in the median and were mostly too high, most of all in the magnets Fe and FeSn, at 1.7 and 2.6 times the measured."}, "notes": ["BoltzTraP2 interpolated the bands from 2896 irreducible k-points. The sums over the Fermi surface are at 300 K, without spin–orbit coupling. The plasma frequency is Drude's, unscreened. All electrons are taken to have one mean free path λ, which isn't calculated. Correlations that make electrons heavier are left out."], "structure": {"cell": {"a": 8.891, "b": 4.171, "c": 8.6, "beta": 105.53}, "sites": [["Mg", "2a", 0, 0, 0], ["Ag", "4i", 0.0016, 0, 0.6708], ["Ag", "4i", 0.3316, 0, 0.4441], ["Ag", "4i", 0.3347, 0, 0.1077], ["Ga", "4i", 0.3282, 0, 0.7688]], "relaxed_in": "r²SCAN", "starting_structure": "a calculated one from the Alexandria database"}, "values": {"plasma_frequency_eV": 7.21, "rms_fermi_velocity_1e5_m_per_s": 11.3, "resistivity_times_mean_free_path_1e-16_ohm_m2": 10.9, "lowest_plasma_frequency_eV": 6.97, "highest_plasma_frequency_eV": 7.51, "resistivity_times_mean_free_path_along_best_axis_1e-16_ohm_m2": 10.2, "resistivity_times_mean_free_path_along_worst_axis_1e-16_ohm_m2": 11.7}, "ground_state": {"method": "r²SCAN", "program": "dft", "energy_above_hull_meV_per_atom": 23, "magnetic_order": "none"}, "notes_on_the_results": {"notes": ["The plasma frequency is 7.51 eV at 13° from [10−1], 7.14 along b and 6.97 at 15° from [101], with a root mean square of 7.21. On their own k-mesh, these sums have 0.27 states per eV and atom at the Fermi level.", "The resistivity times λ is 10.2 × 10⁻¹⁶ Ω m² at 15° from a, 11.0 along b and 11.7 at 15° from the normal to the ab plane, with a harmonic mean of 10.9."]}, "run_times": {"this_property": ["r²SCAN single point with band energies, 9 runs (9 atoms, 300 k-points): from 11 s (bands at 163 k-points) to 19 s (bands at 320 k-points) on 16 vCPUs, summing to 2.3 min.", "BoltzTraP2, band interpolation and Boltzmann transport, 4 runs (9 atoms, 6 bands): from 14 s (163 irreducible k-points) to 47 s (2,896 irreducible k-points) on 4 vCPUs (Intel Xeon), summing to 92 s.", "Together these used 43 vCPU-minutes."]}}